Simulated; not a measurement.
{"fragment": "CH2CH2OH", "formula": "C2H5O", "covered_by": "CH2CHCH2*, 3 in the cell, or 3.0 a nm²", "face": "Rh(111)", "about": "Part of a network of reactions for the thermal atomic layer deposition of Rh on itself. The slab was cut from the crystal at rev-vdW-DF2's lattice (a = 3.811 Å), and is 6.6 Å thick, with its lowest 50% of atoms held. In rev-vdW-DF2's tests of this slab with Cl, CO and an adatom, a finer k-mesh than the energies' moved an energy of adsorption by up to 0.01 eV (0.6%), a wider cell (where the site was the same) by 0.04 eV (2.1%), and more held layers by 0.06 eV (3.0%), where the percentages are of those energies' mean size. The clean slab has no moment in rev-vdW-DF2, but r²SCAN+rVV10 has a magnetic state that is 3 meV an atom lower, which isn't used.", "method": "Plane-wave PAW DFT in our DFT code. rev-vdW-DF2 made the structures and vibrations, from starts that learned potentials proposed, and r²SCAN+rVV10, optB88-vdW and RPBE are single points on those structures. optB88-vdW is close kin to rev-vdW-DF2, so their agreement shows little. RPBE has no dispersion, so it binds large fragments too weakly, to the slab and to each other. A star marks what is adsorbed. Energies are electronic, with no zero-point energy unless they say so. PET-MAD ran with D3 dispersion. The slab is Rh64, with its lowest 32 atoms held, in a cell of 1.01 nm² by 22.5 Å, with a dipole correction. Its k-mesh is 2×2 shifted for structures and 3×3 shifted for energies, which are extrapolated from a Gaussian smearing of 0.2 eV. Each energy had a search for lower electronic states. rev-vdW-DF2's also tested for a magnet, and the other methods have spin only where it found one. In a bond or a structure the slab's atoms are marked (s) and the layer's (l), and z is from the slab's highest atom under the layer alone. Atoms count as bonded within 1.22 times the sum of their covalent radii plus 0.1 Å, and hollows of different stacking aren't told apart. Wavenumbers are with the slab held still, so by the reduced mass the stretch of a bond to one of its atoms is too low, by up to about half where that atom is much the lighter. The layer is held still too, so the stretch of a heavy atom's bond to one of its light atoms can be several times too low. The layer's copies are spectators, and whatever the equation names is added to them. Every structure has that same count, which stay whole on the slab but are arranged anew, and its energy is taken against the layer alone, as its own search arranged it, which needn't be the lowest way. What is added can squeeze the spectators into the rest of a small cell, which can cost more than on a wide face at this coverage. Only a metal atom that is added, bare or in a complex, may bond to spectators, and not if one of its ligands is their like. Any other bond to one counts as another species, and so as another step. Whether such a layer would form, or last at a process's temperature, isn't tested here.", "the_layer_alone_in_rev-vdW-DF2": {"copies_by_their_bonds": {"C to 1 Rh (×3)": 3}}, "known_errors": ["Against 9 binding energies of H, O and small molecules on Ru, Rh and Ir, derived from measurements, the mean absolute error was 0.33 eV (29% of the mean size) in rev-vdW-DF2, 0.49 (43%) in r²SCAN+rVV10, 0.33 (29%) in optB88-vdW and 0.29 (25%) in RPBE. In rev-vdW-DF2, all of them were too strong. RPBE's error is mostly that of NH₃ and two alkanes, which it binds too weakly or not at all. In rev-vdW-DF2, 7 differences between them of over 0.2 eV (0.61 on average) were 25% off, and 100% had the right sign. So rev-vdW-DF2 missed our pass mark (0.2 eV and 25%, with differences under 50% off and 85% right in sign). Trends between faces are barely tested. No measured case had a halogen, a precursor or a large ligand, or was on Mo or a compound.", "That check is of clean faces. Among spectators only two values were checked, water's binding among O on Ru and CO's barrier to burning among O on Rh (with 0.44 of a layer, against the measured 0.5), and the mean absolute error was 0.18 eV (20% of the mean size) in rev-vdW-DF2, 0.33 (37%) in r²SCAN+rVV10, 0.18 (21%) in optB88-vdW and 0.27 (30%) in RPBE. These are too few for a pass.", "A lower arrangement may exist. A fragment that is no step's reactant has seldom had such a start.", "Of 161 random states and tops on covered faces, a search twice as long from another seed found one lower by over 0.1 eV for 29 (18%), by 1.12 eV at most, and only a higher one for 25. It found one for 1 of the 2 that had none.", "In 14 random cases with no spin in the narrower cells, VASP's r²SCAN+rVV10 gave the saddles' heights over their two ends within 0.008 eV of this program's on average (1.0% of their mean size), and 0.04 eV at worst."], "search": "The learned potential PET-MAD relaxed 72 starts, and then 32 changes to the lowest. Some were set aside, as a spectator broke up (6 starts); it bonded to a spectator (6 starts); it broke up (4 starts). Another learned potential relaxed the lowest again. DFT relaxed 5 of the proposed structures.", "reaction": "2 CH4(g) + H2O(g) → CH2CH2OH* + 2.5 H2(g)", "its_energy_eV": {"covered": {"rev-vdW-DF2": 1.77, "r²SCAN+rVV10": 1.8, "optB88-vdW": 1.71, "RPBE": 3.3, "range": "1.59 eV, 74% of their mean size (0.09 eV without RPBE)", "signs": "agree"}, "clean": {"rev-vdW-DF2": 1.39, "r²SCAN+rVV10": 1.38, "optB88-vdW": 1.34, "RPBE": 2.63}}, "rise_from_the_clean_face_eV": {"rev-vdW-DF2": 0.38, "r²SCAN+rVV10": 0.42, "optB88-vdW": 0.37, "RPBE": 0.67, "range": "0.30 eV, 65% of their mean size (0.05 eV without RPBE)", "signs": "agree"}, "in_rev-vdW-DF2": {"bonded": "C to 1 Rh", "bonded_on_the_clean_face": "C to 1 Rh; O to 1 Rh", "bonds_to_the_slab_Å": {"C1–Rh(s)": [2.12]}, "own_bonds_Å": {"C1–H2": 1.12, "C1–H3": 1.1, "C1–C4": 1.52, "C4–H5": 1.11, "C4–H6": 1.11, "C4–O7": 1.43, "O7–H8": 0.99}, "bader_charge_e": -0.23, "bader_charges_e": {"C1": -0.14, "H2": -0.03, "H3": 0.01, "C4": 0.51, "H5": 0.01, "H6": -0.03, "O7": -1.07, "H8": 0.49}, "work_function_eV": {"the_layer_alone": 4.13, "with_it": 4.39}, "wavenumbers_cm-1": "55 79 143 157 218 372 454 470 637 874 893 1024 1069 1124 1187 1302 1322 1360 1415 2676 2793 2915 2970 3207", "to_the_nearest_spectators_Å": ["H6–H(l) 2.23", "O7–H(l) 2.43", "H3–C(l) 2.63"], "structure_Å": "C1 0.00 0.00 1.87; H2 -0.49 -1.01 1.88; H3 -0.74 0.71 2.27; C4 1.22 -0.08 2.77; H5 0.92 -0.31 3.81; H6 1.87 -0.92 2.42; O7 1.95 1.14 2.83; H8 1.99 1.46 1.89; Rh(s) 0.50 0.64 -0.08; H(l) 4.00 -1.59 2.46; H(l) 3.63 2.84 2.40; C(l) -1.03 3.31 1.97"}, "run_times": ["a search for a fragment's layers with the learned potential PET-MAD (136 atoms): 3,012 s on 16 vCPUs (AMD EPYC).", "anneals by molecular dynamics, and relaxations with a learned potential, and not DFT (88 atoms): 107 s on one shared H100.", "relaxations with a learned potential, and not DFT, 2 runs (88 to 96 atoms): 1 to 2 s each on one shared H100.", "rev-vdW-DF2 relaxation of a slab in our DFT code, 10 runs (88 to 96 atoms): 78 to 173 s each on 16 vCPUs (AMD EPYC, Intel Xeon).", "rev-vdW-DF2 single point on a slab in our DFT code, with a search for lower electronic states, 4 runs (88 to 96 atoms): 24 to 576 s each on 16 vCPUs (AMD EPYC, Intel Xeon).", "a search for a fragment's poses with the learned potential PET-MAD (72 atoms): 469 s on 16 vCPUs (AMD EPYC).", "a search for a fragment's poses among spectators with the learned potential PET-MAD (96 atoms): 463 s on 16 vCPUs (Intel Xeon).", "r²SCAN+rVV10 single point on a slab in our DFT code, with a search for lower electronic states, 2 runs (88 to 96 atoms): 127 to 190 s each on 16 vCPUs (AMD EPYC).", "optB88-vdW single point on a slab in our DFT code, with a search for lower electronic states, 2 runs (88 to 96 atoms): 74 to 190 s each on 16 vCPUs (AMD EPYC, Intel Xeon).", "RPBE single point on a slab in our DFT code, with a search for lower electronic states, 2 runs (88 to 96 atoms): 41 to 48 s each on 16 vCPUs (AMD EPYC).", "rev-vdW-DF2 force constants of an adsorbate by finite differences in our DFT code, 2 runs (96 atoms): 465 to 1,272 s each on 16 vCPUs (AMD EPYC, Intel Xeon)."]}